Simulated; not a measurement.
{"formula": "Hg7InS6Cl5", "space_group": "P-1", "property": "the gap and the moments in a hybrid functional", "method": {"name": "a hybrid functional, starting from the crystal as relaxed in r²SCAN+rVV10", "program": "dft", "settings": {"hybrid": "B3LYP"}, "run_in": "B3LYP", "as_run": ["The DFT code calculated the crystal as relaxed in r²SCAN+rVV10, with no atom moved, in B3LYP, which has 20% exact exchange at every range, with parameters fitted to molecules."], "in_general": "Bands and any moments are made self-consistent in the hybrid from the ground state's magnetic order, with atoms held and without spin–orbit coupling. The less a crystal screens, the more exact exchange it needs. In our tests against 125 nonmagnetic solids' measured gaps, HSE06 was mostly nearer where PBE0 gave under 5 eV, which averaged 0.5 too wide. PBE0 was nearer above. Beyond 6.5 eV both fell short. The DFT code gives the levels and the moments, and our own scripts find the band edges among them."}, "notes": ["The DFT code calculated the crystal as relaxed in r²SCAN+rVV10, with no atom moved, in B3LYP, which has 20% exact exchange at every range, with parameters fitted to molecules."], "structure": {"cell": {"a": 7.41, "b": 10.382, "c": 13.747, "alpha": 108.74, "beta": 104.99, "gamma": 93.9}, "sites": [["Hg", "1a", 0, 0, 0], ["Hg", "1h", 0.5, 0.5, 0.5], ["Hg", "2i", 0.0277, 0.3893, 0.663], ["Hg", "2i", 0.2147, 0.368, 0.9444], ["Hg", "2i", 0.2887, 0.1239, 0.5617], ["Hg", "2i", 0.3125, 0.7139, 0.9404], ["Hg", "2i", 0.3703, 0.9571, 0.23], ["Hg", "2i", 0.3762, 0.4589, 0.2306], ["In", "2i", 0.1185, 0.8624, 0.6763], ["S", "2i", 0.0432, 0.4995, 0.8512], ["S", "2i", 0.1292, 0.2899, 0.5064], ["S", "2i", 0.1307, 0.8324, 0.0657], ["S", "2i", 0.3609, 0.6249, 0.3924], ["S", "2i", 0.3672, 0.2696, 0.0732], ["S", "2i", 0.396, 0.9311, 0.6015], ["Cl", "2i", 0.0261, 0.9215, 0.3282], ["Cl", "2i", 0.1372, 0.2059, 0.2489], ["Cl", "2i", 0.2611, 0.6454, 0.6687], ["Cl", "2i", 0.3226, 0.9748, 0.8674], ["Cl", "2i", 0.4829, 0.3191, 0.8301]], "relaxed_in": "r²SCAN+rVV10", "starting_structure": "a measured one from the Crystallography Open Database"}, "values": {"band_gap_by_B3LYP_in_eV": 2.78}, "notes_on_the_results": {"notes": ["Band gap (B3LYP): 2.78 eV, indirect, from the zone-boundary point k = (0, 0.5, −0.5) to Γ. The least direct gap is 2.82 eV, at Γ. r²SCAN+rVV10's own gap is 1.86 eV, and its least direct gap is 1.89 eV. Here k is in the reciprocal axes of the conventional cell."]}, "run_times": {"this_calculation": ["B3LYP single point with band energies (38 atoms, 6 k-points, bands at 6 k-points): 92 s on 32 vCPUs (Intel Xeon)."]}}